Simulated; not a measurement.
{"formula": "Gd3YO6", "space_group": "Cmc2_1", "property": "relaxed structure and formation energy", "method": {"name": "r²SCAN", "program": "dft", "known_error": "On oxides and halides in our tests, it missed measured formation enthalpies by 0.07 eV per atom and volumes by 1% on average. Its competing phases and elements may have used any of our builds. Put on one zero, their energies agreed within 0.13 meV per atom in nine of ten, but about one magnetic run in fifty ended in another state."}, "notes": ["A learned potential took the relaxation's first steps, and DFT finished it. No distortion of lower symmetry was looked for, except any that an order of spins or orbitals brings, so the crystal may be unstable against one.", "The hull is built from a list of measured and predicted phases of these elements, in the same method. Most of those were relaxed by a learned potential and then loosely by DFT, which in a few left the potential's cell as it was.", "In our tests the cohesive energies of 22 transition metals missed by 0.4 eV per atom on average, and a compound carries its elements' errors in proportion.", "A label such as Gd1 counts that element's sites, in the structure's order.", "The formation energy is relative to ferromagnetic hcp Gd, hcp Y (ferromagnetic in r²SCAN, unlike the real metal; the moments lower that metal by about 40 meV per Y atom) and O₂ molecules.", "The relaxed crystal is itself among the listed phases, one from the Materials Project.", "The gap in r²SCAN is typically 20 to 30% too narrow, by our tests.", "r²SCAN can choose the wrong magnetic order, or give one to a crystal that really has none."], "caution": "Some of these results are doubtful; see the notes after them.", "values": {"formation_energy_eV_per_atom": -3.677, "energy_above_hull_meV_per_atom": 82, "cohesive_energy_eV_per_atom": 7.0, "band_gap_eV": 4.21, "gap_is_direct": false, "least_direct_gap_eV": 4.28, "density_g_per_cm3": 7.44, "volume_Å3_per_atom": 14.65, "magnetic_order": "antiferromagnetic", "kind_of_order_is_decided_in_this_method": false, "net_moment_μB_per_formula_unit": 0.0, "dimensions_of_bonding": 3, "is_polar": true, "nearest_neighbours_Å": {"Y–O": 2.15, "Gd–O": 2.27}, "neighbours": {"Gd1": "7 O at 2.31 to 2.52 Å", "Gd2": "7 O (6 at 2.27 to 2.45 and 1 at 2.85 Å)", "Y": "5 O at 2.15 to 2.39 Å", "O1 and O3": "1 Y at 2.15 to 2.17 Å and 3 Gd at 2.27 to 2.52 Å", "O2": "2 Y at 2.29 and 2.39 Å and 4 Gd (2 at 2.45 and 2 at 2.85 Å)", "O4": "4 Gd at 2.29 to 2.38 Å"}, "shortest_distances_of_other_pairs_Å": {"Gd–Y": 3.39, "Gd–Gd": 3.64}, "lowest_mixture_of_other_formulas": [{"formula": "Gd2O3", "space_group": "Ia-3", "share_of_atoms": 0.75, "formation_energy_eV_per_atom": -3.722, "structure_is_from": "the Materials Project"}, {"formula": "Y2O3", "space_group": "Ia-3", "share_of_atoms": 0.25, "formation_energy_eV_per_atom": -3.871, "structure_is_from": "the Materials Project"}], "energy_above_that_mixture_meV_per_atom": 82}, "structure": {"cell": {"a": 9.054, "b": 11.255, "c": 5.751}, "sites": [["Gd", "4a", 0, 0.1023, 0], ["Gd", "8b", 0.2008, 0.3876, 0.0547], ["Y", "4a", 0, 0.3372, 0.567], ["O", "4a", 0, 0.2774, 0.2086], ["O", "4a", 0, 0.484, 0.8416], ["O", "8b", 0.1609, 0.2411, 0.7661], ["O", "8b", 0.162, 0.0173, 0.273]], "relaxed_in": "r²SCAN", "before_relaxation": {"source": "a calculated one from the Alexandria database", "space_group": "Cmc2_1", "cell": {"a": 9.131, "b": 11.336, "c": 5.789}, "sites": [["Gd", "4a", 0, 0.1022, 0], ["Gd", "8b", 0.2013, 0.3871, 0.0523], ["Y", "4a", 0, 0.3377, 0.5662], ["O", "4a", 0, 0.2777, 0.2065], ["O", "4a", 0, 0.4829, 0.8445], ["O", "8b", 0.1614, 0.2414, 0.764], ["O", "8b", 0.1616, 0.0167, 0.2717]]}}, "notes_on_the_results": {"notes": ["Through its 7 O, Gd1 shares edges with 8 Gd and 1 Y, and corners with 2 Gd and 1 Y. Through its 7 O, Gd2 shares a face with 1 Gd, edges with 5 Gd and 3 Y, and corners with 5 Gd and 1 Y. Through its 5 O, Y shares edges with 7 Gd, and corners with 3 Gd and 2 Y (Y–O–Y 169°).", "Another structure of this formula, one from the Materials Project in space group R-3, lies 67 meV per atom below the crystal. That structure has a formation energy of −3.744 eV per atom and 15.6 Å³ per atom, and is listed with 20 atoms in its primitive cell. On its own mesh of k-points, that structure's gap is 4.4 eV in r²SCAN (a full calculation may find another magnetic order, and a gap that differs by about 1 eV).", "The magnetic order is undecided, since the lowest states are too close to rank with confidence.", "The band gap is indirect, from the zone-boundary point k = (0, 1, 0) to Γ. The least direct gap lies at the zone-boundary point k = (0, 1, 0). Here k is in the reciprocal axes of the conventional cell."]}, "run_times": {"relaxation_and_ground_state": ["The learned potential PET-OMat, first guess at the structure, which DFT may not use (20 atoms): 8 s on 4 vCPUs (AMD EPYC).", "r²SCAN single point, 10 runs (20 atoms, spin-polarised): from 28 s (36 k-points, light settings) to 40 s (36 k-points) on 4 vCPUs (AMD EPYC), summing to 5.5 min.", "r²SCAN single point, 14 runs (spin-polarised): from 12 s (20 atoms, 36 k-points, light settings) to 46 s (20 atoms, 128 k-points) on 16 vCPUs (AMD EPYC), summing to 5.4 min.", "r²SCAN relaxation (20 atoms, 36 k-points, spin-polarised, 6 steps): 26 s on 16 vCPUs (AMD EPYC).", "r²SCAN single point with band energies, 2 runs (20 atoms, 128 k-points, spin-polarised): 60 s (bands at 16 k-points) and 91 s (bands at 134 k-points) on 16 vCPUs (AMD EPYC).", "Together these used 2.6 vCPU-hours."]}}